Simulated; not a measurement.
{"formula": "Na3Sr2TaS6", "space_group": "C2/m", "property": "relaxed structure and formation energy", "method": {"name": "r²SCAN", "program": "dft", "known_error": "On compounds other than oxides and halides in our tests, it missed measured formation enthalpies by 0.06 eV per atom and volumes by 1.6% on average. Its competing phases and elements may have used any of our builds. Put on one zero, their energies agreed within 0.13 meV per atom in nine of ten, but about one magnetic run in fifty ended in another state."}, "notes": ["A learned potential took the relaxation's first steps, and DFT finished it. No distortion of lower symmetry was looked for, except any that an order of spins or orbitals brings, so the crystal may be unstable against one.", "The values with spin–orbit coupling rest on a further run, with no atom moved. All the others leave it out.", "The hull is built from a list of measured and predicted phases of these elements, in the same method. Most of those were relaxed by a learned potential and then loosely by DFT, which in a few left the potential's cell as it was.", "In our tests the cohesive energies of 22 transition metals missed by 0.4 eV per atom on average, and a compound carries its elements' errors in proportion.", "A label such as Na1 counts that element's sites, in the structure's order.", "Our list of phases has no other structure of this formula, so none was compared.", "The gap in r²SCAN is typically 20 to 30% too narrow, by our tests."], "values": {"formation_energy_eV_per_atom": -1.678, "energy_above_hull_meV_per_atom": 47, "cohesive_energy_eV_per_atom": 4.39, "band_gap_eV": 1.95, "gap_is_direct": false, "least_direct_gap_eV": 2.04, "density_g_per_cm3": 3.64, "volume_Å3_per_atom": 23.49, "magnetic_order": "none", "formation_energy_with_spin_orbit_eV_per_atom": -1.677, "band_gap_with_spin_orbit_eV": 1.89, "least_direct_gap_with_spin_orbit_eV": 1.99, "dimensions_of_bonding": 3, "is_polar": false, "nearest_neighbours_Å": {"Ta–S": 2.47, "Na–S": 2.82, "Sr–S": 2.92}, "neighbours": {"Na1": "6 S (4 at 2.83 and 2 at 3.26 Å) [NaS₆ octahedron, uneven bonds, angles 77 to 103°]", "Na2": "6 S (2 at 2.82, 2 at 2.83 and 2 at 3.26 Å) [NaS₆ octahedron, uneven bonds, angles 76 to 97°]", "Sr": "6 S (2 at 2.92, 2 at 2.93 and 2 at 2.95 Å) [SrS₆ octahedron, angles 75 to 97°]", "Ta": "6 S (2 at 2.47 and 4 at 2.51 Å) [TaS₆ octahedron]", "S1": "1 Ta at 2.47 Å, 3 Na (2 at 2.82 and 1 at 3.26 Å) and 2 Sr at 2.92 Å", "S2": "1 Ta at 2.51 Å, 3 Na (2 at 2.83 and 1 at 3.26 Å) and 2 Sr at 2.93 and 2.95 Å"}, "shortest_distances_of_other_pairs_Å": {"Na–Na": 3.97, "Na–Ta": 4.0}, "lowest_mixture_of_other_formulas": [{"formula": "Na3TaS4", "space_group": "Fdd2", "share_of_atoms": 0.667, "formation_energy_eV_per_atom": -1.355, "structure_is_from": "the Materials Project"}, {"formula": "SrS", "space_group": "Fm-3m", "share_of_atoms": 0.333, "formation_energy_eV_per_atom": -2.464, "structure_is_from": "the Materials Project"}], "energy_above_that_mixture_meV_per_atom": 47}, "structure": {"cell": {"a": 7.056, "b": 12.246, "c": 6.946, "beta": 110.09}, "sites": [["Na", "2a", 0, 0, 0], ["Na", "4g", 0, 0.3381, 0], ["Sr", "4h", 0, 0.1674, 0.5], ["Ta", "2d", 0, 0.5, 0.5], ["S", "4i", 0.2879, 0, 0.719], ["S", "8j", 0.219, 0.3568, 0.7282]], "relaxed_in": "r²SCAN", "before_relaxation": {"source": "a calculated one from the Alexandria database", "space_group": "C2/m", "cell": {"a": 7.086, "b": 12.305, "c": 7.008, "beta": 109.95}, "sites": [["Na", "2a", 0, 0, 0], ["Na", "4g", 0, 0.3394, 0], ["Sr", "4h", 0, 0.1676, 0.5], ["Ta", "2d", 0, 0.5, 0.5], ["S", "4i", 0.2867, 0, 0.7174], ["S", "8j", 0.2184, 0.3569, 0.7267]]}}, "notes_on_the_results": {"notes": ["Through its 6 S, each Na shares edges with 6 Na, 4 Sr and 2 Ta, and corners with 4 Sr and 2 Ta. Through its 6 S, Sr shares edges with 6 Na, 3 Sr and 3 Ta, and corners with 6 Na. Through its 6 S, Ta shares edges with 6 Na and 6 Sr, and corners with 6 Na.", "The formation energy is relative to bcc Na, fcc Sr (ferromagnetic in r²SCAN, unlike the real metal; the moments lower that metal by about 8 meV per Sr atom), bcc Ta and orthorhombic S₈.", "No moments survive from a start with parallel spins.", "The band gap is indirect, from a point near k = (0, 0.5, 0) to the zone-boundary point k = (0.5, 0.5, −0.5). The least direct gap lies at the zone-boundary point k = (0.5, 0.5, −0.5). Here k is in the reciprocal axes of the conventional cell."]}, "run_times": {"relaxation_and_ground_state": ["The learned potential PET-MAD, first guess at the structure, which DFT may not use (12 atoms): 12 s on 4 vCPUs (AMD EPYC).", "r²SCAN single point, 3 runs (12 atoms): from 6 s (3×3×3 k-mesh) to 17 s (135 k-points) on 4 vCPUs (Intel Xeon), summing to 38 s.", "r²SCAN relaxation (12 atoms, 36 k-points, 4 steps): 16 s on 4 vCPUs (Intel Xeon).", "r²SCAN single point with band energies (12 atoms, 36 k-points, bands at 66 k-points): 8 s on 16 vCPUs (Intel Xeon).", "r²SCAN single point with band energies, 2 runs (12 atoms, 36 k-points): 11 s (bands at 21 k-points) and 12 s (bands at 8 k-points) on 4 vCPUs (Intel Xeon).", "r²SCAN+SOC single point with band energies (12 atoms, 3×3×3 k-mesh, bands at 10 k-points): 15 s on 16 vCPUs (Intel Xeon).", "Together these used 12 vCPU-minutes."]}}